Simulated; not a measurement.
{"formula": "Ag2HgS2", "space_group": "P2_1/c", "property": "refractive index and optical absorption", "method": {"name": "r²SCAN by independent particles, moved to HSE06's gap, without excitons, local fields, phonons or spin–orbit coupling", "program": "dft", "known_error": "In our tests on 54 crystals with direct gaps over 1.2 eV, it missed the refractive index measured below the gap by 3% on average, while Abbe numbers were about a quarter too high, and absorption near the edge was often only half the measured."}, "notes": ["If p, d or f levels of Hg form a band edge, spin–orbit coupling mixes them, which can brighten a weak or forbidden transition, though not one that parity forbids, and can shrink the spread between polarisations.", "The onsets share the error of HSE06's gap. In our tests on 80 compounds of Cu or Ag, HSE06 missed the measured gap by 0.35 eV on average, and was usually too narrow.", "The remaining notes are on the crystal's structure and ground state.", "A real form can lie above another if it is made at high pressure or temperature. DFT can also misrank two forms, as r²SCAN puts rutile above anatase, and hcp Co above bcc.", "r²SCAN puts Cu's and Ag's filled d levels too high, so such a compound's gap is typically 0.6 to 1.1 eV too narrow, and can close."], "caution": "Some of these results are doubtful; see the notes after them.", "values": {"refractive_index_at_long_wavelengths": 2.89, "electronic_permittivity": 8.37, "refractive_index_at_589_nm": 3.24, "refractive_index_at_589_nm_by_polarisation": {"at 42° from a": 3.08, "along b": 3.21, "at 23° from c": 3.43}, "birefringence_at_long_wavelengths": 0.253, "birefringence_at_589_nm": 0.351, "abbe_number": null, "onset_of_direct_absorption_at_1_per_μm_eV": 1.7, "onset_above_band_gap_eV": 0.24, "onset_of_direct_absorption_at_10_per_μm_eV": 2.87, "direct_absorption_at_589_nm_per_μm": 3.3, "efficiency_of_an_ideal_solar_cell_0.5_μm_thick_by_direct_absorption_percent": 23.7}, "structure": {"cell": {"a": 4.127, "b": 7.927, "c": 6.726, "beta": 109.39}, "sites": [["Ag", "4e", 0.3813, 0.1489, 0.5959], ["Hg", "2a", 0, 0, 0], ["S", "4e", 0.1903, 0.6264, 0.2353]], "relaxed_in": "r²SCAN", "starting_structure": "a measured one from the Crystallography Open Database"}, "ground_state": {"method": "r²SCAN", "program": "dft", "energy_above_hull_meV_per_atom": 12, "magnetic_order": "none"}, "notes_on_the_results": {"notes": ["Every transition is moved up by 0.58 eV, which makes the least direct gap 1.46 eV, as in HSE06. That is also its band gap.", "The transition across r²SCAN's least direct gap, at Γ, is forbidden or nearly so: its Kane energy 2|p|²/m is under 0.01 eV. The first transition at that point whose mean Kane energy is 1 eV or more lies 0.17 eV higher.", "Some polarisation reaches 1 per μm at 1.63 eV, and at 2.46 eV all of them do, a spread of 0.84 eV.", "Up to 8 eV, the mean ε₂, smoothed, has peaks of 11 at 4.2 eV and 11 at 5.0 eV.", "Light of 589 nm lies above the direct gap, so the index there is the real part of a complex one, which we haven't tested and which can change fast with the wavelength. The mean index rises by 0.2014 from 656 to 486 nm, for an Abbe number of 11.1, which doesn't count, since the crystal absorbs at or near those wavelengths.", "Sunlight (AM1.5G) offers 30.6 mA/cm² above the band gap of 1.46 eV, of which a film 500 nm thick on a mirror, with no reflection at its front, absorbs 22.4. With only the radiative loss of a perfect absorber with that gap, a film's efficiency would be 23.7%.", "The remaining notes are on the crystal's structure and ground state.", "The crystal lies 12 meV per atom above another structure of this formula, one from Alexandria in space group C2/m."]}, "run_times": {"this_property": ["HSE06 single point with band energies (10 atoms, 84 k-points, bands at 2 k-points): 98 s on 16 vCPUs (AMD EPYC).", "r²SCAN single point with independent-particle optics, 2 runs (10 atoms, 144 k-points): 16 s (1 k-point for the optics, 15 empty bands) and 13 min (40 empty bands) on 4 vCPUs (AMD EPYC).", "Together these used 80 vCPU-minutes."]}}